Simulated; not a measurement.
{"formula": "ZrTiPt2Sn2", "space_group": "Pm", "property": "relaxed structure and formation energy", "method": {"name": "r²SCAN", "program": "dft", "known_error": "On alloys and other crystals with few anions or none in our tests, it missed measured formation enthalpies by 0.05 eV per atom and volumes by 1.5% on average. Its competing phases and elements may have used any of our builds. Put on one zero, their energies agreed within 0.13 meV per atom in nine of ten, but about one magnetic run in fifty ended in another state."}, "notes": ["A learned potential took the relaxation's first steps, and DFT finished it. No distortion of lower symmetry was looked for, except any that an order of spins or orbitals brings, so the crystal may be unstable against one.", "The values with spin–orbit coupling rest on a further run, with no atom moved. All the others leave it out.", "The hull is built from a list of measured and predicted phases of these elements, in the same method. Most of those were relaxed by a learned potential and then loosely by DFT, which in a few left the potential's cell as it was.", "In our tests the cohesive energies of 22 transition metals missed by 0.4 eV per atom on average, and a compound carries its elements' errors in proportion.", "A label such as Zr1 counts that element's sites, in the structure's order.", "Our list of phases has no other structure of this formula, so none was compared.", "In an intermetallic compound, boride, carbide or silicide of a transition metal, the gap in r²SCAN can be too wide as well as too narrow.", "With spin–orbit coupling a gap in r²SCAN is usually too narrow, so it needn't be nearer the real one than the gap without."], "caution": "Some of these results are doubtful; see the notes after them.", "structure": {"cell": {"a": 8.89, "b": 4.446, "c": 13.334, "beta": 109.46}, "sites": [["Zr", "1a", 0, 0, 0], ["Zr", "1a", 0.2504, 0, 0.4985], ["Zr", "1a", 0.5012, 0, 0], ["Zr", "1b", 0.1243, 0.5, 0.7481], ["Ti", "1a", 0.7479, 0, 0.4967], ["Ti", "1b", 0.3761, 0.5, 0.2499], ["Ti", "1b", 0.6243, 0.5, 0.7466], ["Ti", "1b", 0.8748, 0.5, 0.2501], ["Pt", "1a", 0.1865, 0, 0.8741], ["Pt", "1a", 0.4402, 0, 0.3715], ["Pt", "1a", 0.6869, 0, 0.8699], ["Pt", "1a", 0.9328, 0, 0.3727], ["Pt", "1b", 0.0639, 0.5, 0.1298], ["Pt", "1b", 0.3182, 0.5, 0.6244], ["Pt", "1b", 0.5666, 0.5, 0.1292], ["Pt", "1b", 0.8064, 0.5, 0.6199], ["Sn", "1a", 0.1257, 0, 0.2513], ["Sn", "1a", 0.3787, 0, 0.7488], ["Sn", "1a", 0.6263, 0, 0.2508], ["Sn", "1a", 0.8686, 0, 0.7438], ["Sn", "1b", 0.2522, 0.5, 0.0038], ["Sn", "1b", 0.5019, 0.5, 0.4954], ["Sn", "1b", 0.7503, 0.5, 0.9988], ["Sn", "1b", 0.9948, 0.5, 0.4965]], "relaxed_in": "r²SCAN", "before_relaxation": {"source": "a calculated one from the Open Quantum Materials Database", "space_group": "Pm", "cell": {"a": 8.931, "b": 4.468, "c": 13.397, "beta": 109.46}, "sites": [["Zr", "1a", 0, 0, 0], ["Zr", "1a", 0.2502, 0, 0.4982], ["Zr", "1a", 0.5012, 0, 0], ["Zr", "1b", 0.1242, 0.5, 0.7478], ["Ti", "1a", 0.748, 0, 0.4968], ["Ti", "1b", 0.3762, 0.5, 0.2499], ["Ti", "1b", 0.6244, 0.5, 0.7467], ["Ti", "1b", 0.8749, 0.5, 0.25], ["Pt", "1a", 0.1865, 0, 0.8739], ["Pt", "1a", 0.4403, 0, 0.3715], ["Pt", "1a", 0.6868, 0, 0.8699], ["Pt", "1a", 0.9327, 0, 0.3724], ["Pt", "1b", 0.0641, 0.5, 0.1299], ["Pt", "1b", 0.3181, 0.5, 0.6243], ["Pt", "1b", 0.5666, 0.5, 0.1293], ["Pt", "1b", 0.8064, 0.5, 0.6199], ["Sn", "1a", 0.1259, 0, 0.2512], ["Sn", "1a", 0.3786, 0, 0.7487], ["Sn", "1a", 0.6263, 0, 0.2508], ["Sn", "1a", 0.8686, 0, 0.7439], ["Sn", "1b", 0.2522, 0.5, 0.0037], ["Sn", "1b", 0.5019, 0.5, 0.4954], ["Sn", "1b", 0.7503, 0.5, 0.9989], ["Sn", "1b", 0.9946, 0.5, 0.4963]]}}, "values": {"formation_energy_eV_per_atom": -1.032, "energy_above_hull_meV_per_atom": 12, "cohesive_energy_eV_per_atom": 5.74, "band_gap_eV": 1.06, "gap_is_direct": false, "least_direct_gap_eV": 1.07, "density_g_per_cm3": 10.25, "volume_Å3_per_atom": 20.71, "magnetic_order": "none", "formation_energy_with_spin_orbit_eV_per_atom": -1.028, "band_gap_with_spin_orbit_eV": 0.93, "least_direct_gap_with_spin_orbit_eV": 0.96, "dimensions_of_bonding": 3, "is_polar": true, "nearest_neighbours_Å": {"Pt–Sn": 2.66, "Ti–Pt": 2.67, "Zr–Pt": 2.72}, "neighbours": {"Zr1, Zr2, Zr3 and Zr4": "4 Pt at 2.72 to 2.77 Å and 6 Sn at 3.11 to 3.22 Å", "Ti1, Ti2, Ti3 and Ti4": "4 Pt at 2.67 to 2.71 Å and 6 Sn at 3.09 to 3.17 Å", "Pt1": "4 Zr (1 at 2.72, 2 at 2.73 and 1 at 2.74 Å) and 4 Sn (3 at 2.76 and 1 at 2.78 Å)", "Pt2, Pt4 and Pt8": "4 Sn at 2.66 to 2.72 Å, 3 Ti at 2.69 to 2.71 Å and 1 Zr at 2.76 to 2.77 Å", "Pt3, Pt5 and Pt7": "4 Sn at 2.68 to 2.75 Å, 2 Ti at 2.68 to 2.71 Å and 2 Zr at 2.75 to 2.76 Å", "Pt6": "1 Ti at 2.67 Å, 4 Sn (2 at 2.72, 1 at 2.74 and 1 at 2.81 Å) and 3 Zr (2 at 2.73 and 1 at 2.75 Å)", "Sn1 and Sn6": "4 Pt at 2.66 to 2.74 Å, 2 Zr at 3.11 to 3.16 Å and 4 Ti at 3.09 to 3.16 Å", "Sn2": "4 Pt (1 at 2.68, 2 at 2.72 and 1 at 2.76 Å), 2 Ti at 3.12 Å and 4 Zr (1 at 3.15, 1 at 3.16 and 2 at 3.17 Å)", "Sn3": "4 Pt (2 at 2.67 and 2 at 2.70 Å), 5 Ti (1 at 3.09 and 4 at 3.14 Å) and 1 Zr at 3.15 Å", "Sn4 and Sn8": "4 Pt at 2.69 to 2.81 Å, 3 Ti at 3.10 to 3.12 Å and 3 Zr at 3.16 to 3.22 Å", "Sn5": "4 Pt (2 at 2.74 and 2 at 2.76 Å), 1 Ti at 3.09 Å and 5 Zr (4 at 3.15 and 1 at 3.21 Å)", "Sn7": "4 Pt at 2.75 Å, 4 Zr at 3.14 Å and 2 Ti at 3.16 and 3.17 Å"}, "lowest_mixture_of_other_formulas": [{"formula": "TiPtSn", "space_group": "F-43m", "share_of_atoms": 0.5, "formation_energy_eV_per_atom": -0.935, "structure_is_from": "the Materials Project"}, {"formula": "ZrPtSn", "space_group": "F-43m", "share_of_atoms": 0.5, "formation_energy_eV_per_atom": -1.153, "structure_is_from": "the Materials Project"}], "energy_above_that_mixture_meV_per_atom": 12}, "notes_on_the_results": {"notes": ["The formation energy is relative to ω-Zr (lower in r²SCAN than its usual form), ω-Ti (lower in r²SCAN than its usual form), fcc Pt and grey Sn.", "No moments survive from a start with parallel spins.", "The band gap is indirect, from Γ to the zone-boundary point k = (0, 0.5, 0.5). The least direct gap lies at Γ. Here k is in the reciprocal axes of the conventional cell.", "Its band edges weren't searched for again with spin–orbit coupling, so its gap with that may be too wide."]}, "run_times": {"relaxation_and_ground_state": ["The learned potential PET-MAD, first guess at the structure, which DFT may not use (24 atoms): 12 s on 4 vCPUs (AMD EPYC).", "r²SCAN single point, 2 runs (24 atoms, 18 k-points): 24 s and 44 s (spin-polarised) on 4 vCPUs (AMD EPYC).", "r²SCAN single point (24 atoms, 72 k-points): 24 s on 16 vCPUs (AMD EPYC).", "r²SCAN relaxation (24 atoms, 18 k-points, 5 steps): 19 s on 16 vCPUs (AMD EPYC).", "r²SCAN single point with band energies, 2 runs (24 atoms, 18 k-points): 21 s (bands at 21 k-points) and 38 s (bands at 72 k-points) on 16 vCPUs (AMD EPYC).", "r²SCAN single point with band energies (24 atoms, 18 k-points, bands at 11 k-points): 43 s on 4 vCPUs (AMD EPYC).", "r²SCAN+SOC single point with band energies (24 atoms, 18 k-points, bands at 12 k-points): 55 s on 16 vCPUs (AMD EPYC).", "Together these used 50 vCPU-minutes."]}}